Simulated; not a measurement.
{"formula": "LiTlMoO4", "space_group": "Cm", "property": "spin–orbit splittings at the band edges", "method": {"name": "r²SCAN with spin–orbit coupling", "program": "dft", "known_error": "In our tests on 11 semiconductors with no atom heavier than tellurium, r²SCAN's split-off energies were typically 5% under the measured ones (in Carrier and Wei, arXiv:cond-mat/0403409), while its gaps are usually too narrow, and its spin splittings have had only one test against measurement (Sakano et al., arXiv:1205.3005)."}, "notes": ["The bands, and so the gap, were made self-consistent with spin–orbit coupling, with no atom moved.", "Coordinates of k are in the reciprocal axes of the conventional cell.", "The remaining notes are on the crystal's structure and ground state.", "In a wide-gap oxide of Ti, V, Nb, Ta, Mo or W, the gap in r²SCAN is typically 0 to 15% below the measured edge of absorption, by our tests.", "With spin–orbit coupling a gap in r²SCAN is usually too narrow, so it needn't be nearer the real one than the gap without."], "structure": {"cell": {"a": 9.497, "b": 5.845, "c": 5.339, "beta": 122.35}, "sites": [["Li", "2a", 0, 0, 0], ["Tl", "2a", 0.2541, 0, 0.7334], ["Mo", "2a", 0.7519, 0, 0.2561], ["O", "2a", 0.7868, 0, 0.9636], ["O", "2a", 0.9468, 0, 0.5992], ["O", "4b", 0.138, 0.2522, 0.2313]], "relaxed_in": "r²SCAN", "starting_structure": "a calculated one from the Open Quantum Materials Database"}, "values": {"r²SCAN_gap_without_the_coupling_eV": 3.94, "r²SCAN_gap_with_the_coupling_eV": 3.81, "valence_top_at": "near k = (0, 0.67, 0)", "conduction_bottom_at": "near k = (0.98, 0.06, −0.5)", "valence_spin_splitting_meV": 18, "conduction_spin_splitting_meV": 51, "conduction_spin_splitting_coefficient_α_eV_Å": 0.38}, "ground_state": {"method": "r²SCAN", "program": "dft", "energy_above_hull_meV_per_atom": 1, "magnetic_order": "none"}, "notes_on_the_results": {"notes": ["Without the coupling, neither edge is a threefold level that lies clear of the other bands, so no split-off energy is given.", "Spins at the valence edge: the band's two branches lie 18 meV apart, with their spins roughly along [3 0 −2]. The edge is a valley away from the k-points at which time reversal makes them meet, so it has no linear coefficient. Of such points the band comes nearest to the edge at the zone-boundary point k = (0.5, 0.5, 0), 68 meV lower, near which its branches part by 2αk, with α of 0.06 eV Å roughly along [0 1 0], under 0.05 roughly along [1 0 3], and next to nothing at right angles to both.", "Spins at the conduction edge: the band's two branches lie 51 meV apart. The edge lies 0.069 Å⁻¹ from the zone-boundary point k = (1, 0, −0.5), where time reversal makes them meet, and 12 meV lower than the band there. Near that point they part by 2αk, with a linear coefficient α of 0.38 eV Å along [0 1 0], 0.23 roughly along [2 0 3], and next to nothing at right angles to both. The spins mix Rashba's pattern with Dresselhaus's. Their component along any one axis makes up at most 77% of their squared length, with each direction of k weighted by its splitting squared. But the spin–orbit field that splits the branches keeps less to one axis than the spins do, since they follow it more fully along some axes than along others. The field's share, which is the largest α² over the sum of α² along α's three principal axes, is 74%, and counts as the overall share. Rashba's pattern makes up 49% of the spins' squared length, with the same weights.", "The remaining notes are on the crystal's structure and ground state.", "The crystal's relaxation began in space group Cc with 14 atoms in the primitive cell, and ended within 0.03 Å of the higher symmetry of space group Cm."]}, "run_times": {"this_property": ["r²SCAN+SOC single point with band energies (7 atoms, 72 k-points, with a search for the band edges over many further k-points): 16 s on 16 vCPUs (Intel Xeon)."]}}